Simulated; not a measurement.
{"material": "amorphous CaZrO₃ on 4H-SiC", "family": "amorphous insulators on GaN and silicon carbide", "design": {"channel": "4H-SiC", "host": "Zr", "guest": "Ca", "share": 0.5, "nitrogen": 0}, "what": "one periodic stack of amorphous CaZrO₃ and 4H-SiC(0001), with two interfaces", "formula": "Ca19Zr19C120H24O69Si120", "method": "Quenched from the melt with the learned potential PET-MAD, and partly relaxed in r²SCAN with the channel's inner planes held. The barriers use this stack's line-up, HSE06 edges for the channel, and dielectric-dependent PBE0 edges for the vibrating glass. The channel is two mirrored halves, whose backs are capped with hydrogen and face each other across a gap.", "check_against_measurements": {"summary": "Barriers for holes were compared with 18 photoemission values from three groups, mostly of simple oxides on GaN. A change of insulator within one group's values was 0.63 eV off, against 1.03 eV for predicting no change, but among the metal oxides alone it was hardly better than predicting no change. Barriers for electrons failed the same check (1.6 eV off, no better than no change), and oxynitrides, the interface's own dipole and the other properties are unchecked.", "properties": {"barrier for holes": {"bar": "missed, with an error in a change of 0.63 eV, where 0.5 was allowed and predicting no change gives 1.03", "least_change_taken_as_resolved": "0.65 eV"}}, "failed": {"barrier for electrons": "an error in a change of 1.63 eV, against a bar of 0.50 and 1.60 for predicting no change"}}, "known_limit": "Against 12 measured cases on GaN and SiC, ten of this method's conduction edges were within about 0.8 eV, as often high as low. MgO's was about 3 eV too low, and that of an oxide of Al and Ti 1.5 eV too high. So a change in the barrier for electrons between insulators was no better than predicting none.", "caveats": ["By our own rule, a cell is partly crystallised if its cations' strongest Bragg peak is over half a perfect crystal's. Glassy ones have 0.15 to 0.4 of it, and some lie between.", "The hybrid's gaps of these glasses can miss those of real films by about 2 eV either way. Silica's is 9.9 eV against a measured 8.9 (Afanas'ev and Stesmans, 2000), and MgO's barriers on GaN are 2.3 eV for holes and 0.1 for electrons, against a measured 1.2 and 2.8 (Supardan and colleagues, 2019)."], "quench_ps": 13.8, "partly_crystallised": false, "strongest_bragg_peak_of_the_cations": 0.266, "barriers_ev": {"electrons": -0.126, "holes": 2.841}, "r2scan_gap_at_one_k_point_ev": 1.898, "largest_force_left_ev_angstrom": 0.203, "structure_from_learned_potential": {"lattice_angstrom": [[9.228, 5.328, 0.0], [-9.228, 5.328, 0.0], [0.0, 0.0, 47.534]], "sites_fractional": [["Si", 0.9964, 0.4978, 0.5759], ["Si", 0.1654, 0.8316, 0.5773], ["Si", 0.0038, 0.0024, 0.5741], ["Si", 0.1664, 0.3354, 0.5755], ["Si", 0.3307, 0.6666, 0.5766], ["Si", 0.3303, 0.1685, 0.5777], ["Si", 0.5012, 0.5014, 0.5773], ["Si", 0.6647, 0.8296, 0.5771], ["Si", 0.4998, 0.0004, 0.5779], ["Si", 0.6685, 0.3356, 0.5772], ["Si", 0.8368, 0.6685, 0.5754], ["Si", 0.8332, 0.1678, 0.5769], ["C", 0.164, 0.6658, 0.5635], ["C", 0.3324, 0.0011, 0.5647], ["C", 0.1689, 0.1704, 0.5623], ["C", 0.3349, 0.5018, 0.5633], ["C", 0.4996, 0.8338, 0.5638], ["C", 0.4998, 0.3333, 0.5645], ["C", 0.6664, 0.6658, 0.5634], ["C", 0.8322, 0.9996, 0.564], ["C", 0.6665, 0.1674, 0.564], ["C", 0.8321, 0.4988, 0.5626], ["C", 0.0033, 0.8353, 0.5623], ["C", 0.9987, 0.3326, 0.563], ["Si", 0.166, 0.6667, 0.5237], ["Si", 0.333, 0.0002, 0.5243], ["Si", 0.1677, 0.1676, 0.5231], ["Si", 0.334, 0.5006, 0.5237], ["Si", 0.4999, 0.8335, 0.524], ["Si", 0.4999, 0.3332, 0.5241], ["Si", 0.666, 0.6663, 0.5237], ["Si", 0.8325, 0.9999, 0.5238], ["Si", 0.6665, 0.1668, 0.524], ["Si", 0.8328, 0.4994, 0.5234], ["Si", 0.001, 0.8335, 0.5232], ["Si", 0.9995, 0.333, 0.5234], ["C", 0.1667, 0.5, 0.5104], ["C", 0.3333, 0.8333, 0.5104], ["C", 0.1667, 1.0, 0.5104], ["C", 0.3333, 0.3333, 0.5104], ["C", 0.5, 0.6667, 0.5104], ["C", 0.5, 0.1667, 0.5104], ["C", 0.6667, 0.5, 0.5104], ["C", 0.8333, 0.8333, 0.5104], ["C", 0.6667, 1.0, 0.5104], ["C", 0.8333, 0.3333, 0.5104], ["C", 0.0, 0.6667, 0.5104], ["C", 0.0, 0.1667, 0.5104], ["Si", 0.1667, 0.5, 0.4706], ["Si", 0.3333, 0.8333, 0.4706], ["Si", 0.1667, 1.0, 0.4706], ["Si", 0.3333, 0.3333, 0.4706], ["Si", 0.5, 0.6667, 0.4706], ["Si", 0.5, 0.1667, 0.4706], ["Si", 0.6667, 0.5, 0.4706], ["Si", 0.8333, 0.8333, 0.4706], ["Si", 0.6667, 1.0, 0.4706], ["Si", 0.8333, 0.3333, 0.4706], ["Si", 0.0, 0.6667, 0.4706], ["Si", 0.0, 0.1667, 0.4706], ["C", 0.1667, 0.6667, 0.4573], ["C", 0.3333, 0.0, 0.4573], ["C", 0.1667, 0.1667, 0.4573], ["C", 0.3333, 0.5, 0.4573], ["C", 0.5, 0.8333, 0.4573], ["C", 0.5, 0.3333, 0.4573], ["C", 0.6667, 0.6667, 0.4573], ["C", 0.8333, 0.0, 0.4573], ["C", 0.6667, 0.1667, 0.4573], ["C", 0.8333, 0.5, 0.4573], ["C", 0.0, 0.8333, 0.4573], ["C", 0.0, 0.3333, 0.4573], ["Si", 0.1667, 0.6667, 0.4176], ["Si", 0.3333, 0.0, 0.4176], ["Si", 0.1667, 0.1667, 0.4176], ["Si", 0.3333, 0.5, 0.4176], ["Si", 0.5, 0.8333, 0.4176], ["Si", 0.5, 0.3333, 0.4176], ["Si", 0.6667, 0.6667, 0.4176], ["Si", 0.8333, 0.0, 0.4176], ["Si", 0.6667, 0.1667, 0.4176], ["Si", 0.8333, 0.5, 0.4176], ["Si", 0.0, 0.8333, 0.4176], ["Si", 0.0, 0.3333, 0.4176], ["C", 1.0, 0.5, 0.4045], ["C", 0.1667, 0.8333, 0.4045], ["C", 0.0, 0.0, 0.4045], ["C", 0.1667, 0.3333, 0.4045], ["C", 0.3333, 0.6667, 0.4045], ["C", 0.3333, 0.1667, 0.4045], ["C", 0.5, 0.5, 0.4045], ["C", 0.6667, 0.8333, 0.4045], ["C", 0.5, 1.0, 0.4045], ["C", 0.6667, 0.3333, 0.4045], ["C", 0.8333, 0.6667, 0.4045], ["C", 0.8333, 0.1667, 0.4045], ["Si", 1.0, 0.5, 0.3646], ["Si", 0.1667, 0.8333, 0.3646], ["Si", 0.0, 0.0, 0.3646], ["Si", 0.1667, 0.3333, 0.3646], ["Si", 0.3333, 0.6667, 0.3646], ["Si", 0.3333, 0.1667, 0.3646], ["Si", 0.5, 0.5, 0.3646], ["Si", 0.6667, 0.8333, 0.3646], ["Si", 0.5, 1.0, 0.3646], ["Si", 0.6667, 0.3333, 0.3646], ["Si", 0.8333, 0.6667, 0.3646], ["Si", 0.8333, 0.1667, 0.3646], ["C", 0.1667, 0.6667, 0.3514], ["C", 0.3333, 0.0, 0.3514], ["C", 0.1667, 0.1667, 0.3514], ["C", 0.3333, 0.5, 0.3514], ["C", 0.5, 0.8333, 0.3514], ["C", 0.5, 0.3333, 0.3514], ["C", 0.6667, 0.6667, 0.3514], ["C", 0.8333, 0.0, 0.3514], ["C", 0.6667, 0.1667, 0.3514], ["C", 0.8333, 0.5, 0.3514], ["C", 0.0, 0.8333, 0.3514], ["C", 0.0, 0.3333, 0.3514], ["H", 0.1667, 0.6667, 0.3289], ["H", 0.3333, 0.0, 0.3289], ["H", 0.1667, 0.1667, 0.3289], ["H", 0.3333, 0.5, 0.3289], ["H", 0.5, 0.8333, 0.3289], ["H", 0.5, 0.3333, 0.3289], ["H", 0.6667, 0.6667, 0.3289], ["H", 0.8333, 0.0, 0.3289], ["H", 0.6667, 0.1667, 0.3289], ["H", 0.8333, 0.5, 0.3289], ["H", 0.0, 0.8333, 0.3289], ["H", 0.0, 0.3333, 0.3289], ["Si", 0.0004, 0.5063, 0.9982], ["Si", 0.1703, 0.8352, 0.9984], ["Si", 0.0025, 0.0047, 0.0003], ["Si", 0.1679, 0.3384, 0.9992], ["Si", 0.3389, 0.6721, 0.9973], ["Si", 0.339, 0.1763, 0.0005], ["Si", 0.5024, 0.5055, 0.002], ["Si", 0.6693, 0.8398, 0.9992], ["Si", 0.5059, 0.0112, 0.9985], ["Si", 0.6703, 0.3418, 0.0002], ["Si", 0.835, 0.675, 0.0018], ["Si", 0.8336, 0.1705, 0.001], ["C", 0.1699, 0.6691, 0.0117], ["C", 0.3356, 0.0052, 0.0121], ["C", 0.1699, 0.1728, 0.013], ["C", 0.3339, 0.5046, 0.0128], ["C", 0.5021, 0.8405, 0.012], ["C", 0.5043, 0.339, 0.0141], ["C", 0.6678, 0.6733, 0.014], ["C", 0.8355, 0.0044, 0.0135], ["C", 0.6689, 0.1743, 0.0134], ["C", 0.8355, 0.5059, 0.0133], ["C", 0.0054, 0.8388, 0.0133], ["C", 0.0013, 0.3391, 0.0123], ["Si", 0.1674, 0.667, 0.052], ["Si", 0.3335, 0.0004, 0.0523], ["Si", 0.1672, 0.1678, 0.0528], ["Si", 0.3329, 0.5011, 0.0527], ["Si", 0.5, 0.8346, 0.0521], ["Si", 0.5009, 0.3339, 0.0534], ["Si", 0.6668, 0.6682, 0.0533], ["Si", 0.8334, 0.0004, 0.0529], ["Si", 0.6666, 0.1677, 0.053], ["Si", 0.8338, 0.5006, 0.0529], ["Si", 0.0015, 0.8344, 0.0529], ["Si", 0.0005, 0.3348, 0.0525], ["C", 0.1667, 0.5, 0.0661], ["C", 0.3333, 0.8333, 0.0661], ["C", 0.1667, 1.0, 0.0661], ["C", 0.3333, 0.3333, 0.0661], ["C", 0.5, 0.6667, 0.0661], ["C", 0.5, 0.1667, 0.0661], ["C", 0.6667, 0.5, 0.0661], ["C", 0.8333, 0.8333, 0.0661], ["C", 0.6667, 1.0, 0.0661], ["C", 0.8333, 0.3333, 0.0661], ["C", 0.0, 0.6667, 0.0661], ["C", 0.0, 0.1667, 0.0661], ["Si", 0.1667, 0.5, 0.1059], ["Si", 0.3333, 0.8333, 0.1059], ["Si", 0.1667, 1.0, 0.1059], ["Si", 0.3333, 0.3333, 0.1059], ["Si", 0.5, 0.6667, 0.1059], ["Si", 0.5, 0.1667, 0.1059], ["Si", 0.6667, 0.5, 0.1059], ["Si", 0.8333, 0.8333, 0.1059], ["Si", 0.6667, 1.0, 0.1059], ["Si", 0.8333, 0.3333, 0.1059], ["Si", 0.0, 0.6667, 0.1059], ["Si", 0.0, 0.1667, 0.1059], ["C", 0.1667, 0.6667, 0.1192], ["C", 0.3333, 0.0, 0.1192], ["C", 0.1667, 0.1667, 0.1192], ["C", 0.3333, 0.5, 0.1192], ["C", 0.5, 0.8333, 0.1192], ["C", 0.5, 0.3333, 0.1192], ["C", 0.6667, 0.6667, 0.1192], ["C", 0.8333, 0.0, 0.1192], ["C", 0.6667, 0.1667, 0.1192], ["C", 0.8333, 0.5, 0.1192], ["C", 0.0, 0.8333, 0.1192], ["C", 0.0, 0.3333, 0.1192], ["Si", 0.1667, 0.6667, 0.1589], ["Si", 0.3333, 0.0, 0.1589], ["Si", 0.1667, 0.1667, 0.1589], ["Si", 0.3333, 0.5, 0.1589], ["Si", 0.5, 0.8333, 0.1589], ["Si", 0.5, 0.3333, 0.1589], ["Si", 0.6667, 0.6667, 0.1589], ["Si", 0.8333, 0.0, 0.1589], ["Si", 0.6667, 0.1667, 0.1589], ["Si", 0.8333, 0.5, 0.1589], ["Si", 0.0, 0.8333, 0.1589], ["Si", 0.0, 0.3333, 0.1589], ["C", 1.0, 0.5, 0.172], ["C", 0.1667, 0.8333, 0.172], ["C", 0.0, 0.0, 0.172], ["C", 0.1667, 0.3333, 0.172], ["C", 0.3333, 0.6667, 0.172], ["C", 0.3333, 0.1667, 0.172], ["C", 0.5, 0.5, 0.172], ["C", 0.6667, 0.8333, 0.172], ["C", 0.5, 1.0, 0.172], ["C", 0.6667, 0.3333, 0.172], ["C", 0.8333, 0.6667, 0.172], ["C", 0.8333, 0.1667, 0.172], ["Si", 1.0, 0.5, 0.2119], ["Si", 0.1667, 0.8333, 0.2119], ["Si", 0.0, 0.0, 0.2119], ["Si", 0.1667, 0.3333, 0.2119], ["Si", 0.3333, 0.6667, 0.2119], ["Si", 0.3333, 0.1667, 0.2119], ["Si", 0.5, 0.5, 0.2119], ["Si", 0.6667, 0.8333, 0.2119], ["Si", 0.5, 1.0, 0.2119], ["Si", 0.6667, 0.3333, 0.2119], ["Si", 0.8333, 0.6667, 0.2119], ["Si", 0.8333, 0.1667, 0.2119], ["C", 0.1667, 0.6667, 0.2251], ["C", 0.3333, 0.0, 0.2251], ["C", 0.1667, 0.1667, 0.2251], ["C", 0.3333, 0.5, 0.2251], ["C", 0.5, 0.8333, 0.2251], ["C", 0.5, 0.3333, 0.2251], ["C", 0.6667, 0.6667, 0.2251], ["C", 0.8333, 0.0, 0.2251], ["C", 0.6667, 0.1667, 0.2251], ["C", 0.8333, 0.5, 0.2251], ["C", 0.0, 0.8333, 0.2251], ["C", 0.0, 0.3333, 0.2251], ["H", 0.1667, 0.6667, 0.2477], ["H", 0.3333, 0.0, 0.2477], ["H", 0.1667, 0.1667, 0.2477], ["H", 0.3333, 0.5, 0.2477], ["H", 0.5, 0.8333, 0.2477], ["H", 0.5, 0.3333, 0.2477], ["H", 0.6667, 0.6667, 0.2477], ["H", 0.8333, 0.0, 0.2477], ["H", 0.6667, 0.1667, 0.2477], ["H", 0.8333, 0.5, 0.2477], ["H", 0.0, 0.8333, 0.2477], ["H", 0.0, 0.3333, 0.2477], ["O", 0.0571, 0.9637, 0.8463], ["O", 0.9847, 0.5134, 0.9637], ["O", 0.8134, 0.8939, 0.8904], ["O", 0.2455, 0.0597, 0.7889], ["Ca", 0.4894, 0.1641, 0.6402], ["Ca", 0.9901, 0.893, 0.8016], ["O", 0.6737, 0.8411, 0.965], ["Ca", 0.5132, 0.9565, 0.8117], ["Zr", 0.6514, 0.9361, 0.8764], ["O", 0.4785, 0.5665, 0.7181], ["O", 0.8815, 0.5176, 0.667], ["Ca", 0.4913, 0.8225, 0.6375], ["O", 0.4253, 0.6987, 0.8037], ["O", 0.5785, 0.3337, 0.7796], ["O", 0.6715, 0.3496, 0.9643], ["O", 0.8343, 0.1739, 0.612], ["O", 0.9516, 0.3406, 0.7816], ["O", 0.4977, 0.9934, 0.858], ["Zr", 0.8294, 0.3266, 0.639], ["O", 0.6766, 0.3361, 0.6124], ["Zr", 0.9454, 0.4546, 0.7025], ["O", 0.5028, 0.5003, 0.9678], ["O", 0.698, 0.1937, 0.8073], ["Zr", 0.4206, 0.1009, 0.8787], ["O", 0.1544, 0.5876, 0.7094], ["O", 0.8174, 0.4055, 0.912], ["O", 0.3203, 0.6658, 0.6106], ["O", 0.5258, 0.2167, 0.9132], ["O", 0.0898, 0.1142, 0.9103], ["Zr", 0.7088, 0.2053, 0.9368], ["O", 0.0964, 0.3484, 0.8335], ["Ca", 0.8433, 0.0018, 0.9371], ["O", 0.173, 0.3412, 0.6099], ["O", 0.2654, 0.3352, 0.7796], ["Ca", 0.3657, 0.5235, 0.8737], ["O", 0.9838, 0.4829, 0.6103], ["O", 0.3231, 0.5408, 0.6611], ["O", 0.4198, 0.2262, 0.7269], ["O", 0.9576, 0.731, 0.9046], ["O", 0.8275, 0.1671, 0.8616], ["Ca", 0.144, 0.614, 0.6409], ["Zr", 0.1231, 0.9605, 0.6379], ["Zr", 0.9254, 0.3632, 0.8807], ["O", 0.4959, 0.4938, 0.6125], ["O", 0.3568, 0.4002, 0.9142], ["Zr", 0.3624, 0.6323, 0.6993], ["O", 0.4953, 0.7437, 0.8911], ["O", 0.6281, 0.023, 0.9132], ["O", 0.6617, 0.8223, 0.6116], ["O", 0.2832, 0.0153, 0.669], ["O", 0.0052, 0.008, 0.9662], ["O", 0.1634, 0.8294, 0.6126], ["Ca", 0.5979, 0.4488, 0.7136], ["O", 0.1545, 0.1841, 0.6607], ["O", 0.639, 0.1014, 0.7494], ["Zr", 0.6109, 0.7084, 0.8174], ["O", 0.473, 0.8312, 0.6861], ["Zr", 0.0216, 0.9318, 0.8861], ["Ca", 0.1836, 0.0166, 0.9428], ["O", 0.0022, 0.3583, 0.6663], ["Zr", 0.8915, 0.2018, 0.8195], ["Ca", 0.3702, 0.8515, 0.9362], ["O", 0.9651, 0.0897, 0.7989], ["Ca", 0.5367, 0.669, 0.9361], ["Zr", 0.7423, 0.2857, 0.7658], ["Ca", 0.6409, 0.0527, 0.7031], ["Zr", 0.9987, 0.1902, 0.6883], ["O", 0.3541, 0.6768, 0.9629], ["O", 0.1785, 0.8333, 0.9638], ["Ca", 0.2071, 0.499, 0.7971], ["O", 0.8333, 0.4458, 0.8544], ["O", 0.1397, 0.4543, 0.8927], ["Ca", 0.6292, 0.3611, 0.8271], ["O", 0.8204, 0.167, 0.9666], ["O", 0.5004, 0.0017, 0.6121], ["O", 0.5192, 0.0356, 0.964], ["O", 0.6674, 0.5426, 0.9216], ["O", 0.2372, 0.9659, 0.8974], ["O", 0.0209, 0.0127, 0.6081], ["O", 0.8523, 0.6752, 0.6085], ["Zr", 0.2894, 0.1695, 0.6929], ["O", 0.5743, 0.5556, 0.8461], ["Zr", 0.3705, 0.2335, 0.768], ["Ca", 0.0345, 0.2106, 0.7575], ["Zr", 0.323, 0.3786, 0.6378], ["Ca", 0.1972, 0.1905, 0.8265], ["Zr", 0.1326, 0.3154, 0.9238], ["O", 0.6803, 0.9087, 0.8328], ["Zr", 0.88, 0.587, 0.938], ["O", 0.9266, 0.2675, 0.7201], ["O", 0.1621, 0.3386, 0.9646], ["O", 0.6801, 0.2126, 0.6677], ["Zr", 0.4968, 0.3621, 0.938], ["O", 0.7663, 0.7222, 0.795], ["O", 0.8357, 0.6829, 0.9676], ["Ca", 0.7604, 0.6248, 0.6465], ["O", 0.8147, 0.0306, 0.6795], ["O", 0.3191, 0.1736, 0.6128], ["O", 0.9126, 0.2338, 0.9168], ["O", 0.3543, 0.1983, 0.9658], ["Ca", 0.7524, 0.5774, 0.8783], ["O", 0.4072, 0.2243, 0.8497], ["O", 0.7941, 0.4348, 0.7309], ["Ca", 0.8442, 0.9865, 0.6347], ["O", 0.9443, 0.8551, 0.6575], ["O", 0.4467, 0.3378, 0.6707], ["O", 0.1253, 0.1586, 0.7176]]}, "structure_after_r2scan": {"lattice_angstrom": [[9.228, 5.328, 0.0], [-9.228, 5.328, 0.0], [0.0, 0.0, 47.534]], "sites_fractional": [["Si", 0.9918, 0.4939, 0.5772], ["Si", 0.1692, 0.8301, 0.5761], ["Si", 0.0025, 0.9988, 0.5755], ["Si", 0.1657, 0.3333, 0.5758], ["Si", 0.3296, 0.663, 0.576], ["Si", 0.3313, 0.1661, 0.5758], ["Si", 0.5003, 0.4982, 0.5767], ["Si", 0.6632, 0.8265, 0.5773], ["Si", 0.5002, 0.9949, 0.5768], ["Si", 0.6633, 0.3315, 0.5769], ["Si", 0.841, 0.6691, 0.576], ["Si", 0.8316, 0.1659, 0.5774], ["C", 0.1617, 0.6609, 0.5634], ["C", 0.3346, 0.9996, 0.5638], ["C", 0.1657, 0.1667, 0.563], ["C", 0.3341, 0.4985, 0.5632], ["C", 0.4988, 0.8291, 0.5632], ["C", 0.4987, 0.3317, 0.5634], ["C", 0.6686, 0.6639, 0.564], ["C", 0.8321, 0.9978, 0.5647], ["C", 0.6659, 0.1656, 0.564], ["C", 0.8297, 0.4974, 0.5634], ["C", 0.0041, 0.8346, 0.5623], ["C", 0.998, 0.331, 0.5637], ["Si", 0.1652, 0.6652, 0.5237], ["Si", 0.3336, 1.0, 0.5237], ["Si", 0.1665, 0.1667, 0.5233], ["Si", 0.3336, 0.4998, 0.5236], ["Si", 0.4999, 0.8325, 0.5237], ["Si", 0.5, 0.3331, 0.5236], ["Si", 0.6667, 0.6659, 0.5239], ["Si", 0.8328, 0.9997, 0.524], ["Si", 0.6666, 0.1666, 0.5239], ["Si", 0.8325, 0.4993, 0.5237], ["Si", 0.0009, 0.8336, 0.5231], ["Si", 0.9995, 0.333, 0.5237], ["C", 0.1667, 0.5, 0.5104], ["C", 0.3333, 0.8333, 0.5104], ["C", 0.1667, 1.0, 0.5104], ["C", 0.3333, 0.3333, 0.5104], ["C", 0.5, 0.6667, 0.5104], ["C", 0.5, 0.1667, 0.5104], ["C", 0.6667, 0.5, 0.5104], ["C", 0.8333, 0.8333, 0.5104], ["C", 0.6667, 1.0, 0.5104], ["C", 0.8333, 0.3333, 0.5104], ["C", 0.0, 0.6667, 0.5104], ["C", 0.0, 0.1667, 0.5104], ["Si", 0.1667, 0.5, 0.4706], ["Si", 0.3333, 0.8333, 0.4706], ["Si", 0.1667, 1.0, 0.4706], ["Si", 0.3333, 0.3333, 0.4706], ["Si", 0.5, 0.6667, 0.4706], ["Si", 0.5, 0.1667, 0.4706], ["Si", 0.6667, 0.5, 0.4706], ["Si", 0.8333, 0.8333, 0.4706], ["Si", 0.6667, 1.0, 0.4706], ["Si", 0.8333, 0.3333, 0.4706], ["Si", 0.0, 0.6667, 0.4706], ["Si", 0.0, 0.1667, 0.4706], ["C", 0.1667, 0.6667, 0.4573], ["C", 0.3333, 0.0, 0.4573], ["C", 0.1667, 0.1667, 0.4573], ["C", 0.3333, 0.5, 0.4573], ["C", 0.5, 0.8333, 0.4573], ["C", 0.5, 0.3333, 0.4573], ["C", 0.6667, 0.6667, 0.4573], ["C", 0.8333, 0.0, 0.4573], ["C", 0.6667, 0.1667, 0.4573], ["C", 0.8333, 0.5, 0.4573], ["C", 0.0, 0.8333, 0.4573], ["C", 0.0, 0.3333, 0.4573], ["Si", 0.1667, 0.6667, 0.4176], ["Si", 0.3333, 0.0, 0.4176], ["Si", 0.1667, 0.1667, 0.4176], ["Si", 0.3333, 0.5, 0.4176], ["Si", 0.5, 0.8333, 0.4176], ["Si", 0.5, 0.3333, 0.4176], ["Si", 0.6667, 0.6667, 0.4176], ["Si", 0.8333, 0.0, 0.4176], ["Si", 0.6667, 0.1667, 0.4176], ["Si", 0.8333, 0.5, 0.4176], ["Si", 0.0, 0.8333, 0.4176], ["Si", 0.0, 0.3333, 0.4176], ["C", 1.0, 0.5, 0.4045], ["C", 0.1667, 0.8333, 0.4045], ["C", 0.0, 0.0, 0.4045], ["C", 0.1667, 0.3333, 0.4045], ["C", 0.3333, 0.6667, 0.4045], ["C", 0.3333, 0.1667, 0.4045], ["C", 0.5, 0.5, 0.4045], ["C", 0.6667, 0.8333, 0.4045], ["C", 0.5, 1.0, 0.4045], ["C", 0.6667, 0.3333, 0.4045], ["C", 0.8333, 0.6667, 0.4045], ["C", 0.8333, 0.1667, 0.4045], ["Si", 1.0, 0.5, 0.3646], ["Si", 0.1667, 0.8333, 0.3646], ["Si", 0.0, 0.0, 0.3646], ["Si", 0.1667, 0.3333, 0.3646], ["Si", 0.3333, 0.6667, 0.3646], ["Si", 0.3333, 0.1667, 0.3646], ["Si", 0.5, 0.5, 0.3646], ["Si", 0.6667, 0.8333, 0.3646], ["Si", 0.5, 1.0, 0.3646], ["Si", 0.6667, 0.3333, 0.3646], ["Si", 0.8333, 0.6667, 0.3646], ["Si", 0.8333, 0.1667, 0.3646], ["C", 0.1667, 0.6667, 0.3514], ["C", 0.3333, 0.0, 0.3514], ["C", 0.1667, 0.1667, 0.3514], ["C", 0.3333, 0.5, 0.3514], ["C", 0.5, 0.8333, 0.3514], ["C", 0.5, 0.3333, 0.3514], ["C", 0.6667, 0.6667, 0.3514], ["C", 0.8333, 0.0, 0.3514], ["C", 0.6667, 0.1667, 0.3514], ["C", 0.8333, 0.5, 0.3514], ["C", 0.0, 0.8333, 0.3514], ["C", 0.0, 0.3333, 0.3514], ["H", 0.1667, 0.6667, 0.3289], ["H", 0.3333, 0.0, 0.3289], ["H", 0.1667, 0.1667, 0.3289], ["H", 0.3333, 0.5, 0.3289], ["H", 0.5, 0.8333, 0.3289], ["H", 0.5, 0.3333, 0.3289], ["H", 0.6667, 0.6667, 0.3289], ["H", 0.8333, 0.0, 0.3289], ["H", 0.6667, 0.1667, 0.3289], ["H", 0.8333, 0.5, 0.3289], ["H", 0.0, 0.8333, 0.3289], ["H", 0.0, 0.3333, 0.3289], ["Si", 0.9983, 0.5024, 0.9985], ["Si", 0.1681, 0.8314, 0.9993], ["Si", 0.0023, 0.0018, 0.0005], ["Si", 0.1649, 0.3341, 0.9994], ["Si", 0.3358, 0.6667, 0.9981], ["Si", 0.3358, 0.1718, 0.0014], ["Si", 0.4996, 0.5004, 0.002], ["Si", 0.6659, 0.8343, 0.9994], ["Si", 0.502, 0.0048, 0.999], ["Si", 0.6679, 0.3368, 0.0003], ["Si", 0.8332, 0.6713, 0.0013], ["Si", 0.8303, 0.1653, 0.0008], ["C", 0.1677, 0.6652, 0.0121], ["C", 0.3338, 0.0017, 0.0125], ["C", 0.1677, 0.1698, 0.0134], ["C", 0.3317, 0.5001, 0.013], ["C", 0.4998, 0.8362, 0.0122], ["C", 0.5026, 0.3352, 0.0142], ["C", 0.6658, 0.6689, 0.0138], ["C", 0.8337, 0.0003, 0.0131], ["C", 0.6663, 0.1697, 0.0133], ["C", 0.8333, 0.5026, 0.0131], ["C", 0.0028, 0.835, 0.0133], ["C", 0.9983, 0.3348, 0.0121], ["Si", 0.1669, 0.666, 0.0522], ["Si", 0.3333, 0.9998, 0.0526], ["Si", 0.1667, 0.1673, 0.053], ["Si", 0.3325, 0.5001, 0.0527], ["Si", 0.4997, 0.8338, 0.0523], ["Si", 0.5008, 0.3335, 0.0535], ["Si", 0.6665, 0.6674, 0.0532], ["Si", 0.8331, 0.9997, 0.0528], ["Si", 0.6662, 0.167, 0.053], ["Si", 0.8333, 0.5001, 0.0529], ["Si", 0.0008, 0.8336, 0.0529], ["Si", 0.9999, 0.3339, 0.0524], ["C", 0.1667, 0.5, 0.0661], ["C", 0.3333, 0.8333, 0.0661], ["C", 0.1667, 1.0, 0.0661], ["C", 0.3333, 0.3333, 0.0661], ["C", 0.5, 0.6667, 0.0661], ["C", 0.5, 0.1667, 0.0661], ["C", 0.6667, 0.5, 0.0661], ["C", 0.8333, 0.8333, 0.0661], ["C", 0.6667, 1.0, 0.0661], ["C", 0.8333, 0.3333, 0.0661], ["C", 0.0, 0.6667, 0.0661], ["C", 0.0, 0.1667, 0.0661], ["Si", 0.1667, 0.5, 0.1059], ["Si", 0.3333, 0.8333, 0.1059], ["Si", 0.1667, 1.0, 0.1059], ["Si", 0.3333, 0.3333, 0.1059], ["Si", 0.5, 0.6667, 0.1059], ["Si", 0.5, 0.1667, 0.1059], ["Si", 0.6667, 0.5, 0.1059], ["Si", 0.8333, 0.8333, 0.1059], ["Si", 0.6667, 1.0, 0.1059], ["Si", 0.8333, 0.3333, 0.1059], ["Si", 0.0, 0.6667, 0.1059], ["Si", 0.0, 0.1667, 0.1059], ["C", 0.1667, 0.6667, 0.1192], ["C", 0.3333, 0.0, 0.1192], ["C", 0.1667, 0.1667, 0.1192], ["C", 0.3333, 0.5, 0.1192], ["C", 0.5, 0.8333, 0.1192], ["C", 0.5, 0.3333, 0.1192], ["C", 0.6667, 0.6667, 0.1192], ["C", 0.8333, 0.0, 0.1192], ["C", 0.6667, 0.1667, 0.1192], ["C", 0.8333, 0.5, 0.1192], ["C", 0.0, 0.8333, 0.1192], ["C", 0.0, 0.3333, 0.1192], ["Si", 0.1667, 0.6667, 0.1589], ["Si", 0.3333, 0.0, 0.1589], ["Si", 0.1667, 0.1667, 0.1589], ["Si", 0.3333, 0.5, 0.1589], ["Si", 0.5, 0.8333, 0.1589], ["Si", 0.5, 0.3333, 0.1589], ["Si", 0.6667, 0.6667, 0.1589], ["Si", 0.8333, 0.0, 0.1589], ["Si", 0.6667, 0.1667, 0.1589], ["Si", 0.8333, 0.5, 0.1589], ["Si", 0.0, 0.8333, 0.1589], ["Si", 0.0, 0.3333, 0.1589], ["C", 1.0, 0.5, 0.172], ["C", 0.1667, 0.8333, 0.172], ["C", 0.0, 0.0, 0.172], ["C", 0.1667, 0.3333, 0.172], ["C", 0.3333, 0.6667, 0.172], ["C", 0.3333, 0.1667, 0.172], ["C", 0.5, 0.5, 0.172], ["C", 0.6667, 0.8333, 0.172], ["C", 0.5, 1.0, 0.172], ["C", 0.6667, 0.3333, 0.172], ["C", 0.8333, 0.6667, 0.172], ["C", 0.8333, 0.1667, 0.172], ["Si", 1.0, 0.5, 0.2119], ["Si", 0.1667, 0.8333, 0.2119], ["Si", 0.0, 0.0, 0.2119], ["Si", 0.1667, 0.3333, 0.2119], ["Si", 0.3333, 0.6667, 0.2119], ["Si", 0.3333, 0.1667, 0.2119], ["Si", 0.5, 0.5, 0.2119], ["Si", 0.6667, 0.8333, 0.2119], ["Si", 0.5, 1.0, 0.2119], ["Si", 0.6667, 0.3333, 0.2119], ["Si", 0.8333, 0.6667, 0.2119], ["Si", 0.8333, 0.1667, 0.2119], ["C", 0.1667, 0.6667, 0.2251], ["C", 0.3333, 0.0, 0.2251], ["C", 0.1667, 0.1667, 0.2251], ["C", 0.3333, 0.5, 0.2251], ["C", 0.5, 0.8333, 0.2251], ["C", 0.5, 0.3333, 0.2251], ["C", 0.6667, 0.6667, 0.2251], ["C", 0.8333, 0.0, 0.2251], ["C", 0.6667, 0.1667, 0.2251], ["C", 0.8333, 0.5, 0.2251], ["C", 0.0, 0.8333, 0.2251], ["C", 0.0, 0.3333, 0.2251], ["H", 0.1667, 0.6667, 0.2477], ["H", 0.3333, 0.0, 0.2477], ["H", 0.1667, 0.1667, 0.2477], ["H", 0.3333, 0.5, 0.2477], ["H", 0.5, 0.8333, 0.2477], ["H", 0.5, 0.3333, 0.2477], ["H", 0.6667, 0.6667, 0.2477], ["H", 0.8333, 0.0, 0.2477], ["H", 0.6667, 0.1667, 0.2477], ["H", 0.8333, 0.5, 0.2477], ["H", 0.0, 0.8333, 0.2477], ["H", 0.0, 0.3333, 0.2477], ["O", 0.0535, 0.9314, 0.8468], ["O", 0.9815, 0.5069, 0.9639], ["O", 0.8085, 0.8721, 0.8918], ["O", 0.2407, 0.0234, 0.7877], ["Ca", 0.4361, 0.097, 0.639], ["Ca", 0.987, 0.8582, 0.8023], ["O", 0.6658, 0.8308, 0.9652], ["Ca", 0.5236, 0.9214, 0.8098], ["Zr", 0.6436, 0.9058, 0.8754], ["O", 0.4648, 0.5088, 0.7155], ["O", 0.8098, 0.4632, 0.6717], ["Ca", 0.4823, 0.8031, 0.6376], ["O", 0.4299, 0.6661, 0.8012], ["O", 0.5716, 0.2821, 0.779], ["O", 0.6685, 0.3405, 0.9641], ["O", 0.8274, 0.1692, 0.6124], ["O", 0.9627, 0.316, 0.7826], ["O", 0.4904, 0.9511, 0.8547], ["Zr", 0.7914, 0.3037, 0.64], ["O", 0.6586, 0.3303, 0.6124], ["Zr", 0.9374, 0.4367, 0.703], ["O", 0.4979, 0.4903, 0.9679], ["O", 0.7093, 0.1614, 0.8067], ["Zr", 0.4259, 0.0583, 0.8809], ["O", 0.153, 0.5572, 0.706], ["O", 0.7985, 0.375, 0.9124], ["O", 0.319, 0.6566, 0.6099], ["O", 0.5015, 0.1929, 0.9154], ["O", 0.084, 0.0887, 0.91], ["Zr", 0.6866, 0.1777, 0.9373], ["O", 0.1198, 0.3197, 0.8328], ["Ca", 0.842, 0.9792, 0.9381], ["O", 0.1713, 0.3395, 0.6108], ["O", 0.2702, 0.2995, 0.7774], ["Ca", 0.3485, 0.4956, 0.8736], ["O", 0.9657, 0.4711, 0.6116], ["O", 0.3402, 0.5125, 0.6594], ["O", 0.4024, 0.1733, 0.7234], ["O", 0.9441, 0.699, 0.9042], ["O", 0.8285, 0.1397, 0.8603], ["Ca", 0.1465, 0.5087, 0.6375], ["Zr", 0.0416, 0.8624, 0.6363], ["Zr", 0.9086, 0.3291, 0.8823], ["O", 0.497, 0.4877, 0.6119], ["O", 0.3414, 0.3798, 0.9146], ["Zr", 0.3613, 0.5932, 0.6981], ["O", 0.4903, 0.7175, 0.8911], ["O", 0.593, 0.0115, 0.9077], ["O", 0.6586, 0.8143, 0.6117], ["O", 0.215, 0.96, 0.6666], ["O", 0.0115, 0.0067, 0.9664], ["O", 0.174, 0.8292, 0.6106], ["Ca", 0.594, 0.3978, 0.7068], ["O", 0.1454, 0.1905, 0.6634], ["O", 0.6461, 0.0666, 0.7492], ["Zr", 0.6055, 0.6644, 0.8172], ["O", 0.4694, 0.7946, 0.6864], ["Zr", 0.0145, 0.9011, 0.8867], ["Ca", 0.1889, 0.01, 0.9425], ["O", 0.9655, 0.3302, 0.6674], ["Zr", 0.9084, 0.182, 0.8199], ["Ca", 0.3487, 0.8302, 0.9371], ["O", 0.9631, 0.0555, 0.7994], ["Ca", 0.5267, 0.6547, 0.9367], ["Zr", 0.7492, 0.2518, 0.7653], ["Ca", 0.6179, 0.0154, 0.7028], ["Zr", 0.985, 0.1712, 0.6907], ["O", 0.3488, 0.6674, 0.9638], ["O", 0.1779, 0.8294, 0.9649], ["Ca", 0.2176, 0.4649, 0.7955], ["O", 0.8217, 0.4104, 0.8547], ["O", 0.1218, 0.4242, 0.8933], ["Ca", 0.6245, 0.3103, 0.8267], ["O", 0.8104, 0.153, 0.9664], ["O", 0.5022, 0.9849, 0.6107], ["O", 0.5112, 0.0213, 0.964], ["O", 0.6553, 0.524, 0.9214], ["O", 0.2345, 0.9323, 0.8984], ["O", 0.0116, 0.9954, 0.6106], ["O", 0.872, 0.6856, 0.6101], ["Zr", 0.258, 0.1255, 0.6913], ["O", 0.553, 0.5142, 0.8466], ["Zr", 0.3684, 0.192, 0.7653], ["Ca", 0.0356, 0.176, 0.7584], ["Zr", 0.3247, 0.3381, 0.636], ["Ca", 0.2112, 0.1542, 0.8273], ["Zr", 0.1196, 0.2878, 0.9245], ["O", 0.674, 0.8603, 0.8338], ["Zr", 0.8617, 0.561, 0.9387], ["O", 0.9325, 0.261, 0.723], ["O", 0.1554, 0.3296, 0.9646], ["O", 0.6385, 0.1517, 0.6638], ["Zr", 0.485, 0.347, 0.9383], ["O", 0.7688, 0.6757, 0.798], ["O", 0.8337, 0.6764, 0.9669], ["Ca", 0.7061, 0.5812, 0.6411], ["O", 0.8035, 0.011, 0.6821], ["O", 0.3266, 0.1792, 0.6106], ["O", 0.8939, 0.1981, 0.9167], ["O", 0.3486, 0.19, 0.9668], ["Ca", 0.7357, 0.5397, 0.8783], ["O", 0.4137, 0.181, 0.8513], ["O", 0.7868, 0.4043, 0.7324], ["Ca", 0.8308, 0.9844, 0.636], ["O", 0.8708, 0.8009, 0.6587], ["O", 0.4302, 0.2841, 0.6677], ["O", 0.1025, 0.1149, 0.7179]]}, "definitions": "The barrier for holes is the channel's valence edge less the insulator's, and that for electrons is the insulator's conduction edge less the channel's. By our own rule, the glass's valence edge passes over one filled level for every 20 anions, which in oxides usually puts it 0.2 to 0.7 eV under the highest, and with nitrogen can put it further. Its conduction edge passes over up to as many empty levels that are spread over fewer than ten atoms.", "run_times": ["r²SCAN and HSE06 on the channel's crystal (8 atoms): 8 s on 16 vCPUs (Intel Xeon).", "melt, quench and vibrations of the glass with PET-MAD, 6 runs (105 atoms): 1,659 to 1,747 s each on 4 vCPUs (AMD EPYC).", "r²SCAN relaxation of the glass in the DFT code, 6 runs (105 atoms): 138 to 1,186 s each on 16 vCPUs (AMD EPYC, Intel Xeon).", "levels of the glass in the DFT code, once with HSE06 and twice with dielectric-dependent PBE0, 6 runs (105 atoms): 215 to 471 s each on 16 vCPUs (AMD EPYC, Intel Xeon).", "melt and quench of the insulator on the channel with PET-MAD, 10 runs (275 atoms): 671 to 1,191 s each on 16 vCPUs (AMD EPYC, Intel Xeon).", "r²SCAN relaxation of the stack in the DFT code, 10 runs (371 atoms): 197 to 833 s each on 16 vCPUs (AMD EPYC, Intel Xeon)."]}